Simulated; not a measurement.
{"formula": "CaMnOS", "space_group": "Cmc2_1", "property": "band gap and magnetic moments under pressure", "method": {"name": "r²SCAN, from cells of slightly less and more volume with the shape and atoms relaxed, at 0 K", "program": "dft", "known_error": "In our tests of r²SCAN on nine mostly stiff crystals without moments, the gap's dE/d ln V was on average 1.0 eV from the measured one and its dE/dP 7 meV per GPa, though a soft crystal's error per GPa can be many times that, and those tests say nothing of a magnet's slopes."}, "notes": ["The remaining notes are on the crystal's structure and ground state.", "r²SCAN can choose the wrong magnetic order, or give one to a crystal that really has none."], "caution": "The crystal's structure or ground state is in some doubt; see the notes after the results.", "structure": {"cell": {"a": 3.765, "b": 13.369, "c": 5.754}, "sites": [["Ca", "4a", 0, 0.1643, 0], ["Mn", "4a", 0, 0.4408, 0.0922], ["O", "4a", 0, 0.429, 0.4382], ["S", "4a", 0, 0.1675, 0.4936]], "relaxed_in": "r²SCAN", "starting_structure": "a calculated one from the Open Quantum Materials Database"}, "values": {"gap_slope_with_pressure_meV_per_GPa": -40.8, "gap_slope_with_log_volume_eV": 2.98, "least_direct_gap_slope_with_log_volume_eV": 2.64, "log_moment_slope_with_log_volume": 0.18, "hydrostatic_bulk_modulus_GPa": 73.1}, "ground_state": {"method": "r²SCAN", "program": "dft", "energy_above_hull_meV_per_atom": 0, "band_gap_eV": 2.62, "magnetic_order": "antiferromagnetic"}, "notes_on_the_results": {"notes": ["With 2% less and more volume (steps of 0.02 in ln V), and the shape and atoms relaxed, in the same magnetic order, the pressure changes by +1.52 and −1.40 GPa, which is a bulk modulus of 73.1 GPa. Each 1% of volume changes a by 0.33%, b by 0.30% and c by 0.37%.", "The r²SCAN gap changes by −62 meV when squeezed and by +57 meV when stretched, so dE/d ln V is 2.98 eV and dE/dP is −40.8 meV per GPa.", "The least direct gap changes by −54 meV when squeezed and by +52 meV when stretched, so its dE/d ln V is 2.64 eV and its dE/dP is −36.1 meV per GPa.", "The integral of the spin density's size, which is 1.16 μB per atom, changes by −0.36% when squeezed and by +0.34% when stretched, so d ln m/d ln V is 0.18.", "The remaining notes are on the crystal's structure and ground state.", "Without a U, the gap in r²SCAN of a compound with moments on an open d shell can be several times too narrow."]}, "run_times": {"this_property": ["r²SCAN relaxation in a fixed cell, 7 runs (16 atoms, 150 k-points, spin-polarised): from 20 s (1 step) to 43 s (5 steps) on 16 vCPUs (AMD EPYC), summing to 3.8 min.", "r²SCAN single point with band energies, 3 runs (16 atoms, 150 k-points, spin-polarised): from 26 s (bands at 50 k-points) to 36 s (bands at 61 k-points) on 16 vCPUs (AMD EPYC), summing to 89 s.", "Together these used 84 vCPU-minutes."]}}